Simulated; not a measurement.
{"formula": "CdGaPS", "space_group": "R3m", "property": "point defect", "of": {"defect": "Mg on Ga's site"}, "method": {"name": "HSE06 supercell at one k-point, with the atoms held where r²SCAN left them after a search in PBEsol, and corrected for its size", "program": "VASP 6.6.1, with our DFT code for the band gap and the permittivities, and pydefect 0.10.1 for the correction"}, "notes": ["Charges from +1 to −1 were calculated, in a supercell of 48 atoms whose images lie 10.6 Å apart. There, at one mean-value k-point, away from Γ, VASP relaxed ten defect structures with PBEsol, and then, with r²SCAN, the best at each charge that the defect held. A relaxation stops, often at its first step in the second functional, once it is predicted to gain under 4 meV more in the first or 8 meV in the second, and that gain is counted. One that runs out of steps may have up to 50 meV left. The size correction (after Kumagai and Oba) uses a static permittivity of 10.5 to 10.6 by axis.", "Only the nearest neighbours are listed, so longer bonds may be left out.", "A shallow level's depth isn't the hybrid's own, since the model takes its mass and permittivity from the study in r²SCAN.", "The remaining notes are on the crystal's structure and ground state.", "The gap in r²SCAN is typically 20 to 30% too narrow, by our tests."], "caution": "Some of these results are doubtful; see the notes after them.", "structure": {"cell": {"a": 3.949, "c": 19.997}, "sites": [["Cd", "3a", 0, 0, 0], ["Ga", "3a", 0, 0, 0.4949], ["P", "3a", 0, 0, 0.1261], ["S", "3a", 0, 0, 0.6112]], "relaxed_in": "r²SCAN", "starting_structure": "a calculated one, made by putting other elements into a structure from the Materials Project or the Crystallography Open Database and relaxing it with the learned potential PET-OMat"}, "values": {"host_band_gap_eV": 2.13, "stable_charges": [0, -1], "transition_levels": [{"charges": "0/-1", "above_valence_band_eV": 0.06, "below_conduction_band_eV": 2.07, "kind": "shallow acceptor"}]}, "ground_state": {"method": "r²SCAN", "program": "our DFT code", "energy_above_hull_meV_per_atom": 39, "magnetic_order": "none"}, "notes_on_the_results": {"notes": ["VASP then ran HSE06 on two of the defect's structures and on the perfect cell, with the atoms held. Those are the states that were stable in r²SCAN or might become so, and the hybrid hasn't tested any other charge. The valence-band top is the perfect cell's highest level, moved by r²SCAN's step from its k-point to the true top, and the gap of 2.1 eV is HSE06's by our DFT code.", "As the Fermi level rises through the gap, the defect's charge goes from 0 to −1. (0/−1) is shallow: no deeper state of its hole was found, and a hydrogen-like model with a calculated band mass of 0.49 free-electron masses binds it by roughly 0.061 eV. No positive state was found to be stable in the gap.", "Counting from the valence-band top, the study from r²SCAN's energies, in the same gap, has (0/−1) shallow, about 0.061 eV from the valence-band top by a hydrogen-like model.", "At a charge of −1, it has 1 S at 2.38 Å and 3 P at 2.49 Å, where Ga had 1 S at 2.33 Å and 3 P at 2.39 Å.", "In HSE06 some of the charge is in a band at a charge of 0, so that state is left out.", "These further numbers aren't settled. A state at a charge of 0 isn't counted, since some of the charge is in a band. If it is counted, then by HSE06's own states, at 0 and −1, (0/−1) lies 0.18 eV above the valence-band top. The energy of so spread a hole depends on the cell. At its one k-point, the perfect crystal's highest filled level lies 0.24 eV below the valence-band top, and the hole gains up to 0.12 eV by exchange with itself."], "on_the_method": {"known_error": "Only two deep acceptors' levels were checked, which were 0.06 and 0.13 eV deeper than measured."}}, "run_times": {"this_property": ["Our DFT code, r²SCAN single point (4 atoms, 108 k-points): 5 s on 4 vCPUs (AMD EPYC).", "Our DFT code, HSE06 single point (4 atoms, 108 k-points): 11 s on 16 vCPUs (AMD EPYC).", "Our DFT code, r²SCAN single point with band energies (4 atoms, 256 k-points, bands at 4 k-points): 8 s on 4 vCPUs (AMD EPYC).", "Our DFT code, r²SCAN DFPT Γ-point phonons, permittivity and Born charges with their ground state (4 atoms, 196 k-points, 784-point k-mesh for the density and further k-points of its own for the field's response): 95 s on 4 vCPUs (AMD EPYC).", "pydefect, finite-size charge corrections, 10 runs: 2 to 3 s each on 4 vCPUs (AMD EPYC), summing to 27 s.", "Its runs, timed or not, include those on the perfect crystal, and the semilocal search for the defect's structures."]}}